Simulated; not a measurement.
{"formula": "PdPtSb", "space_group": "P4/nmm", "property": "Bader charges", "method": {"name": "r²SCAN, with Bader's analysis of the density", "program": "our DFT code", "known_error": "In our tests on over 100 crystals, our DFT code's and VASP's mean charges of an element differed by 0.01 e in the median, and by about 0.3 e at most, in perchlorates, where our DFT code's match a calculation with all the electrons."}, "notes": ["A Bader charge is not an oxidation state: in a salt it's usually smaller, and in an alloy it also counts how the atoms share the space.", "Our own script averages the atoms' charges, and gives any maximum of the density on a bond between two like atoms of a non-metal or metalloid to those atoms.", "Electrons between the atoms, as in an electride, count as an atom's unless the density has a maximum there.", "The values leave out spin–orbit coupling."], "structure": {"origin_choice": 2, "cell": {"a": 4.088, "c": 6.545}, "sites": [["Pd", "2c", 0.25, 0.25, 0.3195], ["Pt", "2a", 0.75, 0.25, 0], ["Sb", "2c", 0.25, 0.25, 0.7201]], "relaxed_in": "r²SCAN", "starting_structure": "a calculated one from the Alexandria database"}, "values": {"mean_charges_e": {"Pd": -0.19, "Pt": -0.49, "Sb": 0.68}, "mean_basin_volumes_Å3": {"Pd": 18.1, "Pt": 17.7, "Sb": 18.8}}, "ground_state": {"method": "r²SCAN", "program": "our DFT code", "energy_above_hull_meV_per_atom": 99, "magnetic_order": "none"}, "run_times": {"this_property": ["Our DFT code, r²SCAN single point with Bader charges (6 atoms, 810 k-points): 26 s on 4 vCPUs (Intel Xeon)."]}}